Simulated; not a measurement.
{"formula": "Ga3AlAs4", "space_group": "P-43m", "property": "a dopant's or impurity's charge states, levels and formation energy", "of": {"defect": "H on As's site"}, "series": ["Guests on As's site in Ga3AlAs4 (P-43m)", "H on As's site in different crystals"], "results": {"r²SCAN": {"method": {"name": "r²SCAN supercell at one k-point, searched from several starting structures in PBEsol, corrected for its size, and set against HSE06's band edges, with the energies of the states that are stable or nearly so from a larger supercell of 96 atoms at four k-points", "program": "VASP 6.6.1 for the supercells and the alignment of the band edges, and our DFT code for the host's permittivities, gap in HSE06 and competing phases, with our own scripts for the search, the relaxations and the size correction", "known_error": "As it's run here, against 16 measured levels of s and p elements on a site (12 in Si or Ge), this method was 0.09 eV off on average, or 7% of the gap (34% at worst), where guessing mid-gap is 31% off. That passed our mark. It gave no value for 2 more. The tests of the method as it's run here weren't blind: the calculation, and our rules for which values count, were refined after results on those cases had been seen, though nothing was fitted to them. Formation energies were checked only for 8 interstitial 3d metals in Si, and were 0.43 eV (16%) from measured ones on average, and mostly too low.", "formation_energies": "They are VASP's, all raised by 0.01 eV, which is our DFT code's difference from it on single points at a charge of 0, each with its own elements. That is because VASP's PAW files here are lighter."}, "values": {"host_band_gap_in_HSE06_eV": 1.67, "stable_charges": [2, 0, -2], "further_charges_may_be_stable": true, "transition_levels": [{"charges": "+2/0", "above_valence_band_eV": 0.63, "below_conduction_band_eV": 1.05}, {"charges": "0/-2", "above_valence_band_eV": 1.15, "below_conduction_band_eV": 0.53}], "formation_energy_with_fermi_level_at_valence_band_top_eV": {"+2": 1.96, "+1": 2.8, "0": 3.21, "-1": 4.36, "-2": 5.5, "-3": 7.8, "-4": 9.71}, "formation_energy_with_fermi_level_in_mid_gap_eV": 3.21, "growth_for_these_energies": {"favours_the_defect": "most", "chemical_potentials_from_elements_at_0_K_eV": {"H": -0.71, "As": -0.9}, "in_equilibrium_with": ["elemental Ga", "H₂ gas at 1000 K and 1 bar", "solid GaAs from the Materials Project"]}, "capture_of_a_carrier": {"check_of_the_relaxation_energy": {"method": "r²SCAN in VASP, on its own structures, corrected for each cell's size", "in_the_first_supercell_at_one_k_point_eV": 0.47, "in_96_atoms_with_four_k_points_eV": 0.37, "note": "If the defect's level is nearly degenerate, those four can hide a real Jahn–Teller distortion, and that cell's value may itself be too low."}, "charge_before": 2, "captures": "electron", "zero_phonon_line_eV": 0.84, "relaxation_energy_eV": 0.47, "mean_phonon_energy_meV": null, "huang_rhys_factor": null, "classical_barrier_to_nonradiative_capture_eV": null, "emission_peak_if_radiative_eV": null, "emission_width_at_300_K_eV": null}}, "bader_charges": {"method": "Bader's partition of r²SCAN's density in our DFT code, on VASP's structures and spins, in units of e. They are usually much smaller than formal charges.", "by_the_cell's_charge": {"+2": {"guest": -0.75, "atom_that_it_replaces": -1.1, "nearest_neighbours": [{"element": "Al", "count": 1, "mean_charge": 2.17, "in_the_perfect_crystal": 2.1}]}, "0": {"guest": -0.64, "atom_that_it_replaces": -1.1, "nearest_neighbours": [{"element": "Ga", "count": 1, "mean_charge": 0.82, "in_the_perfect_crystal": 0.77}, {"element": "Al", "count": 1, "mean_charge": 2.06, "in_the_perfect_crystal": 2.1}]}, "−2": {"guest": -0.54, "atom_that_it_replaces": -1.1, "nearest_neighbours": [{"element": "Ga", "count": 1, "mean_charge": 0.82, "in_the_perfect_crystal": 0.77}]}}}, "second_code": {"method": "Our DFT code repeated the stable states in r²SCAN as single points on VASP's structures and spins, with its own PAW files and its own energies of the elements. It then searched each for a lower electronic state, with the spin free and the atoms held. The structures, the band edges, any change in a larger supercell and any hydrogen-like estimate are taken from the first calculation, so those aren't checked.", "levels_above_valence_band": {"(+2/0)": {"VASP_eV": 0.63, "dft_eV": 0.64, "difference_as_percent_of_the_gap": 0.7}, "(0/−2)": {"VASP_eV": 1.15, "dft_eV": 1.14, "difference_as_percent_of_the_gap": -0.6}}, "formation_energy_from_the_elements_in_mid_gap": {"VASP_eV": 3.4, "dft_eV": 3.41, "difference_as_percent": 0.2}, "search_by_charge": {"+2": "It found no state more than 0.05 eV lower.", "0": "It found no state more than 0.05 eV lower.", "−2": "It found no state more than 0.05 eV lower."}}, "g0w0": {"method": "Our DFT code ran G₀W₀ from r²SCAN, without spin–orbit coupling, on the host's own cell, with a k-mesh of 3×3×3, and on the defect's closed shells, with the supercell's 48 sites and one k-point. A closed shell's quasiparticle gives the level with the atoms held, and our own code corrects that for the cell's size, taking its charge as a point. VASP's energy of the relaxation that follows is added where an electron leaves, and subtracted where one arrives. A level that takes several electrons at once is the mean of its steps. These levels weren't converged in the cell's size or checked against measurements, and a d or f level can depend strongly on the functional from which G₀W₀ starts.", "host's_gap_eV": 1.77, "levels": {"(+2/0)": {"r²SCAN's_level_as_percent_of_HSE06's_gap": 37, "G₀W₀'s_level_above_its_valence_band_eV": 0.71, "as_percent_of_its_gap": 40, "steps": [{"from_charge": 2, "to_charge": 1, "G₀W₀'s_level_with_the_atoms_held_eV": 1.41, "r²SCAN's_relaxation_energy_eV": 0.47, "change_in_a_larger_supercell_eV": 0.07}, {"from_charge": 0, "to_charge": 1, "G₀W₀'s_level_with_the_atoms_held_eV": -0.31, "r²SCAN's_relaxation_energy_eV": 0.69, "change_in_a_larger_supercell_eV": 0.04}]}, "(0/−2)": {"r²SCAN's_level_as_percent_of_HSE06's_gap": 68, "G₀W₀'s_level_above_its_valence_band_eV": 1.31, "as_percent_of_its_gap": 74, "steps": [{"from_charge": 0, "to_charge": -1, "G₀W₀'s_level_with_the_atoms_held_eV": 1.85, "r²SCAN's_relaxation_energy_eV": 0.33, "change_in_a_larger_supercell_eV": -0.14}, {"from_charge": -2, "to_charge": -1, "G₀W₀'s_level_with_the_atoms_held_eV": 0.94, "r²SCAN's_relaxation_energy_eV": 0.23, "change_in_a_larger_supercell_eV": 0.07}]}}}}, "HSE06": {"method": {"name": "HSE06 supercell at one k-point, with the atoms relaxed from where r²SCAN left them after a search in PBEsol, and corrected for its size, with r²SCAN's changes of energy in a larger supercell of 96 atoms at four k-points", "program": "Our DFT code, after the semilocal runs in VASP 6.6.1, with our own scripts for the search, the relaxations and the size correction", "known_error": "As it's run here, against 18 measured levels of s and p elements on a site (13 in Si or Ge), this method was 0.08 eV off on average, or 9% of the gap (36% at worst), and mostly too high, where guessing mid-gap is 32% off. That passed our mark. The tests of the method as it's run here weren't blind: the calculation, and our rules for which values count, were refined after results on those cases had been seen, though nothing was fitted to them."}, "values": {"host_band_gap_eV": 1.67, "stable_charges": [2, 0, -2], "further_charges_may_be_stable": true, "transition_levels": [{"charges": "+2/0", "above_valence_band_eV": 0.69, "below_conduction_band_eV": 0.98}, {"charges": "0/-2", "above_valence_band_eV": 1.2, "below_conduction_band_eV": 0.47}]}}, "DD-RSH-CAM": {"method": {"name": "DD-RSH-CAM supercell at one k-point, with the atoms relaxed from where r²SCAN left them after a search in PBEsol, and corrected for its size, with r²SCAN's changes of energy in a larger supercell of 96 atoms at four k-points", "program": "Our DFT code, after the semilocal runs in VASP 6.6.1, with our own scripts for the search, the relaxations and the size correction", "known_error": "As it's run here, against 16 measured levels of s and p elements on a site (13 in Si or Ge), this method was 0.10 eV off on average, or 10% of the gap (42% at worst), and mostly too high, where guessing mid-gap is 31% off. That passed our mark. It gave no value for 2 more. The tests of the method as it's run here weren't blind: the calculation, and our rules for which values count, were refined after results on those cases had been seen, though nothing was fitted to them."}, "values": {"host_band_gap_eV": 1.89, "stable_charges": [2, 0, -2], "further_charges_may_be_stable": true, "transition_levels": [{"charges": "+2/0", "above_valence_band_eV": 0.63, "below_conduction_band_eV": 1.26}, {"charges": "0/-2", "above_valence_band_eV": 1.29, "below_conduction_band_eV": 0.6}]}}}, "formation_energy_from_the_elements_in_mid_gap": {"about": "The guest comes from its element at 0 K, and any atom that it replaces returns to its own, so no compound limits their chemical potentials. The Fermi level is in the middle of HSE06's gap, and each method has its own lowest charge there. The elements have r²SCAN's structures and magnetic orders in each method, but for weak moments and moves worth under 0.05 eV, and any change that r²SCAN found in a larger supercell is added in each. Unless it's noted otherwise, the r²SCAN and rev-vdW-DF2 values are VASP's, shifted by our DFT code's difference from it on single points in r²SCAN. The HSE06 value comes from the same code and supercells as its levels, with no dispersion forces. The rev-vdW-DF2 value comes from single points in VASP on r²SCAN's structures and spins, at each charge within 0.5 eV of the lowest in r²SCAN. HSE06's and rev-vdW-DF2's formation energies haven't been checked against measurements.", "r²SCAN": {"program": "VASP, shifted towards our DFT code", "charge": 0, "energy_eV": 3.41}, "HSE06": {"program": "our DFT code", "charge": 0, "energy_eV": 3.39, "by_charge_with_fermi_level_at_valence_band_top_eV": {"+2": 2.01, "0": 3.39, "−2": 5.79}}, "rev-vdW-DF2": {"program": "VASP, shifted towards our DFT code", "charge": 0, "energy_eV": 2.78}, "agreement": {"on_the_sign": "they agree", "spread_eV": 0.63, "spread_as_percent_of_the_mean_size": 20}}, "explaining_quantities": {"about": "These are for the first supercell, and the charges that came out stable, except those whose energy is only an estimate. Each functional relaxes from the last one's structure, and stops once it's predicted to gain under 8 meV more (16 in r²SCAN, after its first step), so distances may be a few hundredths of an Å off its own minimum, or still the last one's. One k-point can split bonds that should be equal, by as much as 6% for a soft centre in a narrow gap, and so a splitting of that size doesn't show a real distortion. A guest's move off its site may be false too. Orbitals are Kohn–Sham ones at the supercell's one k-point, which misses the band edges, and count from that functional's own valence-band top with no correction for the cell's charge, so they aren't transition levels. The nearest atoms needn't all be bonded.", "host_band_edges_on_r²SCAN's_structure_with_the_mean_potentials_aligned": {"r²SCAN": {"valence_band_top_eV": 0.0, "conduction_band_bottom_eV": 1.28}, "HSE06": {"valence_band_top_eV": -0.18, "conduction_band_bottom_eV": 1.49}}, "host_static_permittivity_in_r²SCAN_principal_values": [12.6, 12.6, 12.6], "r²SCAN": {"moments_and_shares": "within VASP's atomic spheres", "nearest_atoms_of_the_replaced_atom_Å": {"Al": [2.45], "Ga": [2.46, 2.46, 2.46]}, "by_charge": {"+2": {"nearest_atoms_Å": {"Al": [1.62], "Ga": [3.16, 3.21, 3.22]}, "guest_off_its_site_Å": 0.69, "largest_move_of_a_host_atom_Å": 0.46, "the_cell's_moment_μB": 0, "highest_filled_orbital": {"eV": -0.77, "percent_on_the_guest": 0}, "lowest_empty_orbital": {"eV": 1.38, "percent_on_the_guest": 2}}, "0": {"nearest_atoms_Å": {"Ga": [1.84, 3.13, 3.16], "Al": [1.85]}, "guest_off_its_site_Å": 1.27, "largest_move_of_a_host_atom_Å": 0.61, "the_cell's_moment_μB": 0, "highest_filled_orbital": {"eV": -0.35, "percent_on_the_guest": 2}, "lowest_empty_orbital": {"eV": 1.34, "percent_on_the_guest": 1}}, "-2": {"nearest_atoms_Å": {"Ga": [1.58, 2.84, 2.85], "Al": [1.97]}, "guest_off_its_site_Å": 1.16, "largest_move_of_a_host_atom_Å": 0.99, "the_cell's_moment_μB": 0, "highest_filled_orbital": {"eV": 0.39, "percent_on_the_guest": 0}, "lowest_empty_orbital": {"eV": 1.76, "percent_on_the_guest": 0}}}}, "HSE06": {"moments_and_shares": "Hirshfeld's and Voronoi's, in our DFT code", "nearest_atoms_of_the_replaced_atom_Å": {"Al": [2.45], "Ga": [2.46, 2.46, 2.46]}, "by_charge": {"+2": {"nearest_atoms_Å": {"Al": [1.66], "Ga": [3.18, 3.22, 3.22]}, "guest_off_its_site_Å": 0.66, "largest_move_of_a_host_atom_Å": 0.48, "the_cell's_moment_μB": 0, "highest_filled_orbital": {"eV": -0.81, "percent_on_the_guest": 0}, "lowest_empty_orbital": {"eV": 1.8, "percent_on_the_guest": 6}}, "0": {"nearest_atoms_Å": {"Al": [1.84], "Ga": [1.84, 3.1, 3.13]}, "guest_off_its_site_Å": 1.26, "largest_move_of_a_host_atom_Å": 0.61, "the_cell's_moment_μB": 0, "highest_filled_orbital": {"eV": -0.39, "percent_on_the_guest": 3}, "lowest_empty_orbital": {"eV": 1.7, "percent_on_the_guest": 8}}, "-2": {"nearest_atoms_Å": {"Ga": [1.61, 2.83, 2.83], "Al": [1.97]}, "guest_off_its_site_Å": 1.13, "largest_move_of_a_host_atom_Å": 1.0, "the_cell's_moment_μB": 0, "highest_filled_orbital": {"eV": 0.4, "percent_on_the_guest": 3}, "lowest_empty_orbital": {"eV": 2.12, "percent_on_the_guest": 5}}}}, "DD-RSH-CAM": {"moments_and_shares": "Hirshfeld's and Voronoi's, in our DFT code", "nearest_atoms_of_the_replaced_atom_Å": {"Al": [2.45], "Ga": [2.46, 2.46, 2.46]}, "by_charge": {"+2": {"nearest_atoms_Å": {"Al": [1.67], "Ga": [3.13, 3.17, 3.17]}, "guest_off_its_site_Å": 0.63, "largest_move_of_a_host_atom_Å": 0.45, "the_cell's_moment_μB": 0, "highest_filled_orbital": {"percent_on_the_guest": 0}, "lowest_empty_orbital": {"eV": 1.82, "percent_on_the_guest": 7}}, "0": {"nearest_atoms_Å": {"Al": [1.81], "Ga": [1.84, 3.08, 3.1]}, "guest_off_its_site_Å": 1.25, "largest_move_of_a_host_atom_Å": 0.62, "the_cell's_moment_μB": 0, "highest_filled_orbital": {"eV": -0.38, "percent_on_the_guest": 3}, "lowest_empty_orbital": {"eV": 1.78, "percent_on_the_guest": 10}}, "-2": {"nearest_atoms_Å": {"Ga": [1.62, 2.81, 2.81], "Al": [1.94]}, "guest_off_its_site_Å": 1.11, "largest_move_of_a_host_atom_Å": 0.99, "the_cell's_moment_μB": 0, "highest_filled_orbital": {"eV": 0.47, "percent_on_the_guest": 4}, "lowest_empty_orbital": {"eV": 2.19, "percent_on_the_guest": 5}}}}}, "structure": {"host": {"relaxed_in": "r²SCAN", "relaxed_by": "our DFT code", "cell": {"a": 5.671}, "sites": [["Ga", "3c", 0, 0.5, 0.5], ["Al", "1a", 0, 0, 0], ["As", "4e", 0.2498, 0.2498, 0.2498]], "starting_structure": "an ordered model of a disordered alloy, made by putting other elements into a structure from the Materials Project or the Crystallography Open Database and relaxing it with the learned potential PET-OMat"}, "defect_in_r²SCAN": {"supercell_vectors_Å": [[-5.671, -5.671, 5.671], [-5.671, 5.671, 5.671], [-5.671, 0.0, -11.342]], "the_16_nearest_atoms_from_the_guest_by_charge_Å": {"+2": [["Al", -0.95, -0.94, -0.92], ["Ga", 2.04, 2.04, -1.27], ["Ga", 2.06, -1.31, 2.09], ["Ga", -1.32, 2.05, 2.09], ["As", 0.36, -2.43, -2.38], ["As", -2.43, 0.37, -2.38], ["As", -2.42, -2.42, 0.41], ["As", 0.32, 3.23, -2.44], ["As", 3.24, 0.34, -2.45], ["As", -2.49, 3.23, 0.38], ["As", 3.26, -2.49, 0.38], ["As", 0.34, -2.48, 3.29], ["As", -2.49, 0.34, 3.29], ["Ga", 1.74, -1.04, -3.84], ["Ga", 1.76, -3.87, -0.99], ["Ga", -1.07, 1.76, -3.85]], "0": [["Ga", -0.38, 1.28, 1.27], ["Al", -0.31, -1.29, -1.29], ["Ga", 2.81, -1.05, 0.9], ["Ga", 2.8, 0.96, -1.11], ["As", -1.67, -0.07, 2.82], ["As", -1.67, 2.83, -0.06], ["As", -1.62, -2.88, 0.01], ["As", -1.62, 0.01, -2.88], ["Ga", -3.07, 1.38, -1.47], ["Ga", -3.07, -1.57, 1.5], ["As", 1.3, 2.64, 2.59], ["As", 1.38, -2.65, 2.54], ["As", 1.3, 2.57, -2.66], ["As", 1.2, -2.71, -2.74], ["Al", -0.11, -1.47, 4.11], ["Al", -0.14, 4.17, -1.46]], "-2": [["Ga", 1.04, -0.62, 1.02], ["Al", -1.38, 0.27, -1.38], ["Ga", -1.92, 2.01, 0.59], ["Ga", 0.6, 2.02, -1.92], ["As", -0.43, -1.92, 2.46], ["As", 2.46, -1.92, -0.47], ["As", 2.39, 0.94, 2.37], ["As", -3.08, -1.67, -0.47], ["As", -0.45, -1.66, -3.09], ["Ga", -1.86, -3.27, 0.96], ["Ga", 0.96, -3.27, -1.88], ["As", -3.29, 0.97, 2.42], ["As", 2.42, 0.98, -3.31], ["As", -0.53, 3.63, 2.21], ["As", 2.24, 3.64, -0.54], ["Al", -1.93, -0.51, 3.84]]}}}, "notes": {"on all the methods": ["Charges from +2 to −4 were calculated, in a supercell of 48 atoms whose images lie 9.8 Å apart. There, at one mean-value k-point, away from Γ, VASP relaxed 94 defect structures with PBEsol, and then, with r²SCAN, the best at each charge that the defect held. A relaxation stops, often at its first step in the second functional, once it is predicted to gain under 4 meV more in the first or 8 meV in the second (16 after its first step), and that gain is counted. One that runs out of steps may have up to 50 meV left. The size correction (after Kumagai and Oba) uses a static permittivity of 12.6. Of the structures in PBEsol, 52 began from random distortions, at charges of +2, +1, 0, −1 and −2. Where PBEsol left other forms near the best there, the lowest few were relaxed in r²SCAN too. Last, 14 in PBEsol began from the best structure of a nearby charge. That stage found no clearly lower state that is counted. Since the first supercell's size can decide between close structures, one more of them, at a charge of −1, was relaxed in r²SCAN in a larger one too. No clearly lower state came of that.", "Only the nearest neighbours are listed, so longer bonds may be left out.", "Every value leaves out spin–orbit coupling, which in r²SCAN narrows the host's gap by 0.10 eV (8%).", "The host was relaxed with its symmetry kept. On a coarser k-mesh that both codes took, VASP's gap with the supercell's PAW files differs from our DFT code's in HSE06 by −0.017 eV (−1.0%), and in DD-RSH-CAM by −0.084 eV (−4.5%). The conduction-band bottom is set by our DFT code's gap, so depths below it from VASP's cells would change by as much against VASP's own.", "DD-RSH-CAM's share of exact exchange comes from the electronic permittivity in r²SCAN, and wasn't made self-consistent. Fitted to the screening in the random-phase approximation on r²SCAN's bands, its inverse range is 1.20 Å⁻¹.", "The search can still miss a lower structure. In 91 settled defects of a random sample, twelve further random starting structures at each charge that they held lowered the least energy at some Fermi level by over 0.1 eV in 11, in r²SCAN's first supercell. The median of those falls was 0.4 eV (17% of the gap), and the largest 1.9 eV. Counting unstable charges too, 27 of 424 states fell by over 0.1 eV. This record's values include no such further random structures.", "To scale any error here, 0.1 eV is 6% of this crystal's gap in HSE06. The tests and other runs of ours that the methods' notes cite mostly used earlier builds of the programs."], "on r²SCAN": ["Aligned by the mean electrostatic potential, HSE06's valence-band top lies 0.18 eV below r²SCAN's, and its conduction-band bottom 0.21 eV above r²SCAN's, whose gap is 1.28 eV with the supercell's settings. Unless it is said below, a deep level stays put while those edges move, so its depth changes by that edge's shift.", "With r²SCAN, VASP also relaxed the states that are stable or nearly so in a larger supercell, of 96 atoms whose images lie 13.9 Å apart, and corrected them likewise. That changed their energies by −0.14 eV at +2, −0.07 eV at +1, −0.03 eV at 0, −0.17 eV at −1 and −0.10 eV at −2. In that cell they and the perfect crystal were last relaxed with four k-points in place of one, which by itself changed their energies by up to 0.09 eV. The results include those changes, while the structures and the relaxation that follows a capture are the first cell's. Any other charge takes the change of the nearest one that was repeated. Counting from the valence-band top, the first cell alone gave (+2/0) at 0.57 eV; (0/−2) at 1.18 eV.", "The level (+2/0) takes more than one electron at once (negative U), and there the charge +1 lies 0.21 eV higher. The level (0/−2) takes more than one electron at once, but there the charge −1 lies 0.00 eV higher, so near that a negative U isn't shown.", "At a charge of +2, it has 1 Al at 1.62 Å, where As had 1 Al at 2.45 Å and 3 Ga at 2.46 Å (of which 3 Ga are now 3.16 to 3.22 Å away), and lies 0.7 Å off the site. At a charge of 0, it has 1 Ga at 1.84 Å and 1 Al at 1.85 Å, where As had 1 Al at 2.45 Å and 3 Ga at 2.46 Å (of which 2 Ga are now 3.13 to 3.16 Å away), and lies 1.3 Å off the site. At a charge of −2, it has 1 Ga at 1.58 Å and 1 Al at 1.97 Å, where As had 1 Al at 2.45 Å and 3 Ga at 2.46 Å (of which 2 Ga are now 2.85 Å away), and lies 1.2 Å off the site, and one Al atom has moved 1.0 Å towards the defect's site.", "These energies put the crystal 3 meV per atom above its competing phases of other formulas, which is within the functional's error, so it is taken as level with them, which narrows the chemical potentials' range or fixes them.", "At a charge of +2 the defect can capture an electron from the conduction-band bottom, which frees 0.84 eV. The atoms then move, by 6.8 amu^½ Å in mass-weighted distance, and give 0.47 eV to phonons, so the emission peaks at 0.37 eV. Of that relaxation, 0.03 eV is the correction for the cell's size, mostly for the ions' polarisation beyond it. The motion and its forces are only those within the cell. Any error in HSE06's gap passes into these energies. So this capture's relaxation probably includes a step from one well to another, which one pair of parabolas doesn't describe, and no phonon energy, Huang–Rhys factor, barrier or width is given. This capture is at the level (+2/+1), 0.83 eV above the valence-band top and 0.84 eV below the conduction-band bottom. That isn't among the levels above, since the state at a charge of +1 misses being stable by 0.21 eV where it comes nearest. In that state, with one unpaired electron and 43% of the atoms' spin on one Ga, it has 1 Ga at 1.83 Å and 1 Al at 1.88 Å, where As had 1 Al at 2.45 Å and 3 Ga at 2.46 Å (of which 2 Ga are now 3.20 to 3.60 Å away), and lies 1.0 Å off the site. By these energies so much of what the capture frees goes to phonons that it would hardly give light, so its peak is only for information. In our tests of an earlier version of this method in GaN, emission peaks were 0.15 to 0.9 eV too low, or 4 to 26% of its gap.", "H₂ is taken as no richer than at 1000 K and 1 bar, and all else is at 0 K.", "The size correction reaches 2.6 eV in the first supercell, so the energy at a charge of −3 and −4 is less sure.", "The chemical potentials rest on energies at 0 K in r²SCAN, by our DFT code, of the elements, the host and any competing phases, each relaxed within its symmetry and searched for lower magnetic states in small cells. Those phases were picked from lists of known and predicted crystals by earlier calculations and learned potentials' estimates, so one may have been missed. Unmeasured cells that seem to be only the host with a little of the guest weren't counted."], "on HSE06": ["Our DFT code then relaxed the perfect cell and seven of the defect's structures in HSE06, on the same lattice. The perfect cell's atoms hardly moved. The valence-band top and the gap of 1.67 eV are HSE06's by our DFT code for the crystal's own cell, whose atoms were relaxed likewise, but on a k-mesh and with its symmetry kept. That hardly changed the gap.", "At each structure's end our DFT code searched for a lower electronic state, with the net spin free. The atoms were held in that search, so it can miss a state that is lower only once they have moved. For the states that count it found none more than 0.03 eV lower.", "With r²SCAN, VASP also relaxed the states that are stable or nearly so in a larger supercell, of 96 atoms whose images lie 13.9 Å apart, and corrected them likewise. That changed their energies by −0.14 eV at +2, −0.07 eV at +1, −0.03 eV at 0, −0.17 eV at −1 and −0.10 eV at −2. In that cell they and the perfect crystal were last relaxed with four k-points in place of one, which by itself changed their energies by up to 0.09 eV. HSE06 wasn't run in that cell, and its energies at those charges are given the same changes. Any other charge takes the change of the nearest one that was repeated.", "As the Fermi level rises through the gap, the defect's charge goes from +2 to 0, then −2. (+2/0) lies 0.69 eV above the valence-band top and 0.98 eV below the conduction-band bottom. It takes more than one electron at once (negative U), and there the charge +1 lies 0.27 eV higher. (0/−2) lies 1.20 eV above the valence-band top and 0.47 eV below the conduction-band bottom. It takes more than one electron at once, but there the charge −1 lies 0.04 eV higher, so near that a negative U isn't shown.", "Counting from the valence-band top, the study from r²SCAN's energies, in the same gap, has (+2/0) at 0.63 eV; (0/−2) at 1.14 eV.", "At a charge of +2, it has 1 Al at 1.66 Å, where As had 1 Al at 2.45 Å and 3 Ga at 2.46 Å (of which 3 Ga are now 3.18 to 3.22 Å away), and lies 0.7 Å off the site. At a charge of 0, it has 1 Ga at 1.84 Å and 1 Al at 1.84 Å, where As had 1 Al at 2.45 Å and 3 Ga at 2.46 Å (of which 2 Ga are now 3.11 Å away), and lies 1.3 Å off the site. At a charge of −2, it has 1 Ga at 1.61 Å and 1 Al at 1.97 Å, where As had 1 Al at 2.45 Å and 3 Ga at 2.46 Å (of which 2 Ga are now 2.83 Å away), and lies 1.1 Å off the site, and one Al atom has moved 1.0 Å towards the defect's site.", "The defect's own relaxation in HSE06 gained 0.01 eV at +2, 0.00 eV at +1, 0.01 eV at 0, 0.01 eV at −1, 0.01 eV at −2, 0.01 eV at −3 and 0.02 eV at −4.", "The following capture's numbers are only for information, and aren't settled, since one of its two states isn't counted as stable. At a charge of +1 the defect can capture a hole from the valence-band top, which frees 0.96 eV. The atoms then move, by 7.4 amu^½ Å in mass-weighted distance, and give 0.79 eV to phonons, so the emission peaks at 0.17 eV. Of that relaxation, 0.06 eV is the correction for the cell's size, mostly for the ions' polarisation beyond it. The motion and its forces are only those within the cell. By the forces that set off that motion, the phonons' mean energy is 28 meV, and so the Huang–Rhys factor is 28. That makes the band 0.35 eV wide at half its height in the cold, and 0.50 eV at 300 K. The two states' parabolas cross 0.01 eV up, which is the classical barrier to capture without light. Any error in HSE06's gap passes into these energies. This capture is at the level (+2/+1), 0.96 eV above the valence-band top and 0.71 eV below the conduction-band bottom. That isn't among the levels above, since the state at a charge of +1 misses being stable by 0.27 eV where it comes nearest. In that state, with one unpaired electron and 39% of the atoms' spin on one Ga, it has 1 Ga at 1.84 Å and 1 Al at 1.88 Å, where As had 1 Al at 2.45 Å and 3 Ga at 2.46 Å (of which 2 Ga are now 3.17 to 3.61 Å away), and lies 1.1 Å off the site."], "on DD-RSH-CAM": ["Our DFT code then relaxed the perfect cell and seven of the defect's structures in DD-RSH-CAM, on the same lattice. The perfect cell's atoms moved by up to 0.01 Å, which gained 0.01 eV, and the defect's structures were given the same moves beforehand. The valence-band top and the gap of 1.89 eV are DD-RSH-CAM's by our DFT code for the crystal's own cell, whose atoms were relaxed likewise, but on a k-mesh and with its symmetry kept. That widened the gap by 0.01 eV. DD-RSH-CAM's share of exact exchange falls from 100% at short range to 9% at long range, which is the inverse of the crystal's electronic permittivity, and is half way between at 0.4 Å.", "At each structure's end our DFT code searched for a lower electronic state, with the net spin free. The atoms were held in that search, so it can miss a state that is lower only once they have moved. For the states that count it found none more than 0.03 eV lower.", "With r²SCAN, VASP also relaxed the states that are stable or nearly so in a larger supercell, of 96 atoms whose images lie 13.9 Å apart, and corrected them likewise. That changed their energies by −0.14 eV at +2, −0.07 eV at +1, −0.03 eV at 0, −0.17 eV at −1 and −0.10 eV at −2. In that cell they and the perfect crystal were last relaxed with four k-points in place of one, which by itself changed their energies by up to 0.09 eV. DD-RSH-CAM wasn't run in that cell, and its energies at those charges are given the same changes. Any other charge takes the change of the nearest one that was repeated.", "As the Fermi level rises through the gap, the defect's charge goes from +2 to 0, then −2. (+2/0) lies 0.63 eV above the valence-band top and 1.26 eV below the conduction-band bottom. It takes more than one electron at once (negative U), and there the charge +1 lies 0.29 eV higher. (0/−2) lies 1.29 eV above the valence-band top and 0.60 eV below the conduction-band bottom. It takes more than one electron at once, but there the charge −1 lies 0.04 eV higher, so near that a negative U isn't shown.", "Counting from the valence-band top, the study from r²SCAN's energies, in HSE06's gap of 1.7 eV, has (+2/0) at 0.63 eV; (0/−2) at 1.14 eV. That puts (+2/0) 1.05 eV and (0/−2) 0.53 eV below HSE06's conduction-band bottom.", "At a charge of +2, it has 1 Al at 1.67 Å, where As had 1 Al at 2.45 Å and 3 Ga at 2.46 Å (of which 3 Ga are now 3.13 to 3.17 Å away), and lies 0.6 Å off the site. At a charge of 0, it has 1 Al at 1.81 Å and 1 Ga at 1.84 Å, where As had 1 Al at 2.45 Å and 3 Ga at 2.46 Å (of which 2 Ga are now 3.09 Å away), and lies 1.2 Å off the site. At a charge of −2, it has 1 Ga at 1.62 Å and 1 Al at 1.94 Å, where As had 1 Al at 2.45 Å and 3 Ga at 2.46 Å (of which 2 Ga are now 2.81 Å away), and lies 1.1 Å off the site, and one Al atom has moved 1.0 Å towards the defect's site.", "At a charge of −4 it can rearrange, but the best such structure that was found misses being stable by 0.49 eV where it comes nearest: it has 1 Al at 1.68 Å and 1 Ga at 1.78 Å, where As had 1 Al at 2.45 Å and 3 Ga at 2.46 Å (of which 2 Ga are now 2.80 Å away), and lies 1.6 Å off the site, and 2 Ga atoms have moved 0.8 Å towards the defect's site.", "The defect's own relaxation in DD-RSH-CAM gained 0.01 eV at +2, 0.01 eV at +1, 0.01 eV at 0, 0.01 eV at −1, 0.02 eV at −2, 0.01 eV at −3 and 0.03 eV at −4.", "The following capture's numbers are only for information, and aren't settled, since one of its two states isn't counted as stable. At a charge of +2 the defect can capture an electron from the conduction-band bottom, which frees 0.98 eV. The atoms then move, by 7.4 amu^½ Å in mass-weighted distance, and give 0.49 eV to phonons, so the emission peaks at 0.49 eV. Of that relaxation, 0.03 eV is the correction for the cell's size, mostly for the ions' polarisation beyond it. The motion and its forces are only those within the cell. Any error in DD-RSH-CAM's gap passes into these energies. So this capture's relaxation probably includes a step from one well to another, which one pair of parabolas doesn't describe, and no phonon energy, Huang–Rhys factor, barrier or width is given. This capture is at the level (+2/+1), 0.91 eV above the valence-band top and 0.98 eV below the conduction-band bottom. That isn't among the levels above, since the state at a charge of +1 misses being stable by 0.29 eV where it comes nearest. In that state, with one unpaired electron and 38% of the atoms' spin on one Ga, it has 1 Ga at 1.83 Å and 1 Al at 1.85 Å, where As had 1 Al at 2.45 Å and 3 Ga at 2.46 Å (of which 2 Ga are now 3.13 to 3.56 Å away), and lies 1.0 Å off the site."]}, "run_times": ["HSE06 single point, with a search for lower states, in our DFT code, 2 runs (48 atoms): 113 to 288 s each on 8 vCPUs (AMD EPYC).", "HSE06 relaxation, with a search for lower states, in our DFT code, 8 runs (48 atoms): 244 to 717 s each on 8 vCPUs (AMD EPYC, Intel Xeon).", "HSE06 band edges of the host in our DFT code, 2 runs (8 atoms): 12 to 20 s each on 16 vCPUs (AMD EPYC).", "HSE06 relaxation of the host's own cell in our DFT code (8 atoms): 14 s on 8 vCPUs (AMD EPYC).", "DD-RSH-CAM single point, with a search for lower states, in our DFT code, 2 runs (48 atoms): 351 to 448 s each on 8 vCPUs (AMD EPYC).", "DD-RSH-CAM relaxation, with a search for lower states, in our DFT code, 8 runs (48 atoms): 218 to 1,689 s each on 8 vCPUs (AMD EPYC, Intel Xeon).", "DD-RSH-CAM band edges of the host in our DFT code, 2 runs (8 atoms): 13 to 18 s each on 16 vCPUs (AMD EPYC).", "DD-RSH-CAM relaxation of the host's own cell in our DFT code (8 atoms): 29 s on 8 vCPUs (Intel Xeon).", "HSE06 single point of a reference in our DFT code, 2 runs (2 atoms): 5 to 65 s each on 8 vCPUs (AMD EPYC).", "r²SCAN single point, with a search for lower states, in our DFT code, 4 runs (48 atoms): 40 to 168 s each on 8 vCPUs (AMD EPYC, Intel Xeon).", "r²SCAN single point of a reference in our DFT code, 2 runs (2 atoms): 4 to 7 s each on 8 vCPUs (AMD EPYC).", "G₀W₀ of the host in our DFT code (8 atoms): 10 s on 16 vCPUs (AMD EPYC).", "G₀W₀ of a doped supercell in our DFT code, 3 runs (48 atoms): 48 to 62 s each on 16 vCPUs (AMD EPYC)."]}